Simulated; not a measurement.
{"formula": "NaMn2H2Si3BO11", "space_group": "P-1", "property": "magnetic ground state among collinear orders", "method": {"name": "r²SCAN+U (U = 1.7 eV on Mn)", "program": "dft", "known_error": "On oxides and halides with a U in our tests, it told rightly whether a magnet has a net moment or is an antiferromagnet in 158 of 184, missed measured ordered moments by 0.3 μB on average, and gave an order to 10 of 11 that really have none. Its competing phases and elements may have used one too. Put on one zero, their energies agreed within 0.13 meV per atom in nine of ten, but about one magnetic run in fifty ended in another state."}, "notes": ["The moments are spins alone, and a site's is that within a sphere whose radius is about 0.4 of its atom's shortest bond.", "A label such as Mn1 counts that element's sites, in the structure's order.", "In our tests on oxides of divalent Mn or Ni, the gap in r²SCAN with a U was mostly too narrow, by up to 1.8 eV."], "caution": "Some of these results are doubtful; see the notes after them.", "structure": {"cell": {"a": 6.846, "b": 7.55, "c": 8.886, "alpha": 100.02, "beta": 103.27, "gamma": 102.75}, "sites": [["Na", "2i", 0.1186, 0.3503, 0.1853], ["Mn", "2i", 0.1314, 0.8766, 0.6113], ["Mn", "2i", 0.3764, 0.1305, 0.4036], ["H", "2i", 0.2938, 0.8643, 0.925], ["H", "2i", 0.4756, 0.212, 0.19], ["Si", "2i", 0.01, 0.7368, 0.2247], ["Si", "2i", 0.2701, 0.4733, 0.6165], ["Si", "2i", 0.455, 0.7414, 0.2134], ["B", "2i", 0.2887, 0.1311, 0.9712], ["O", "2i", 0.0793, 0.9199, 0.369], ["O", "2i", 0.0958, 0.4477, 0.7184], ["O", "2i", 0.1399, 0.2365, 0.9321], ["O", "2i", 0.1847, 0.3155, 0.4505], ["O", "2i", 0.2018, 0.9329, 0.8756], ["O", "2i", 0.2013, 0.6769, 0.1686], ["O", "2i", 0.3326, 0.1358, 0.1432], ["O", "2i", 0.3266, 0.6868, 0.6021], ["O", "2i", 0.4433, 0.0782, 0.6384], ["O", "2i", 0.4783, 0.4371, 0.7302], ["O", "2i", 0.4896, 0.2178, 0.9462]], "relaxed_in": "r²SCAN+U (U = 1.7 eV on Mn)", "starting_structure": "a calculated one from the Materials Project"}, "values": {"magnetic_order": "ferromagnetic", "kind_of_order_is_decided_in_this_method": false, "net_moment_μB_per_formula_unit": 10.0, "magnetisation_T": 0.55, "site_moments_μB": {"Mn1": 4.29, "Mn2": 4.27, "O1": 0.06, "O4": 0.04, "O8": 0.04, "O9": 0.06}, "list_of_orders": [{"order": "spins opposed in none of the Mn2–Mn2 pairs at 3.32 Å, none of the Mn1–Mn1 pairs at 3.43 Å, all of the Mn2–Mn2 pairs at 5.30 Å and all of the Mn1–Mn2 pairs at 6.67 Å", "energy_meV_per_magnetic_atom": -0.4}, {"order": "spins opposed in none of the Mn2–Mn2 pairs at 3.32 Å, none of the Mn1–Mn1 pairs at 3.43 Å, all of the Mn2–Mn2 pairs at 5.30 Å and none of the Mn1–Mn2 pairs at 6.67 Å", "energy_meV_per_magnetic_atom": -0.3}, {"order": "spins opposed in none of the Mn2–Mn2 pairs at 3.32 Å, none of the Mn1–Mn1 pairs at 3.43 Å, none of the Mn2–Mn2 pairs at 5.30 Å and all of the Mn1–Mn2 pairs at 6.67 Å", "energy_meV_per_magnetic_atom": -0.1}, {"order": "parallel spins", "energy_meV_per_magnetic_atom": 0}, {"order": "spins opposed in all of the Mn2–Mn2 pairs at 3.32 Å, none of the Mn1–Mn1 pairs at 3.43 Å, none of the Mn2–Mn2 pairs at 5.30 Å and all of the Mn1–Mn2 pairs at 6.67 Å", "energy_meV_per_magnetic_atom": 0.6}]}, "ground_state": {"method": "r²SCAN+U", "program": "dft", "energy_above_hull_meV_per_atom": 0}, "notes_on_the_results": {"notes": ["By their coarse meshes of k-points, the list's energies can be several meV off.", "The magnetic order is undecided, since the lowest states are too close to rank with confidence. One of them has opposed spins and no net moment, and the values are for another.", "No state is clearly lower than this one, of those found from 35 collinear starts. The list's distances and energies, per Mn, are from rougher runs with fewer k-points, on the structure relaxed from parallel spins. With the full k-points, and relaxed only where that promised a gain, the best other state lies 0.4 meV per Mn lower. That is so slight that parallel spins are shown by convention. The gap depends on the order: in r²SCAN+U and on the same k-points, another state, with opposed spins and no net moment, has a gap that is 0.23 eV wider. In the rougher runs, an opposed order at +1.2 meV per Mn has a gap in r²SCAN+U that is 0.44 eV wider than parallel spins'. The list leaves out further states, from +0.4 up."]}}